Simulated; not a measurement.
{"material": "amorphous Hf₀.₆Ge₀.₄O₂ on GaN", "family": "amorphous insulators on GaN and silicon carbide", "design": {"channel": "GaN", "host": "Hf", "guest": "Ge", "share": 0.4, "nitrogen": 0}, "what": "one periodic stack of amorphous Hf₀.₆Ge₀.₄O₂ and GaN(0001), with two interfaces", "formula": "Ga120Hf22Ge15H18N120O83", "method": "Quenched from the melt with the learned potential PET-MAD, and partly relaxed in r²SCAN with the channel's inner planes held. The barriers use this stack's line-up, HSE06 edges for the channel, and dielectric-dependent PBE0 edges for the vibrating glass. The channel is two mirrored halves, whose backs are capped with hydrogen and face each other across a gap.", "check_against_measurements": {"summary": "Barriers for holes were compared with 18 photoemission values from three groups, mostly of simple oxides on GaN. A change of insulator within one group's values was 0.63 eV off, against 1.03 eV for predicting no change, but among the metal oxides alone it was hardly better than predicting no change. Barriers for electrons failed the same check (1.6 eV off, no better than no change), and oxynitrides, the interface's own dipole and the other properties are unchecked.", "properties": {"barrier for holes": {"bar": "missed, with an error in a change of 0.63 eV, where 0.5 was allowed and predicting no change gives 1.03", "least_change_taken_as_resolved": "0.65 eV"}}, "failed": {"barrier for electrons": "an error in a change of 1.63 eV, against a bar of 0.50 and 1.60 for predicting no change"}}, "known_limit": "Against 12 measured cases on GaN and SiC, ten of this method's conduction edges were within about 0.8 eV, as often high as low. MgO's was about 3 eV too low, and that of an oxide of Al and Ti 1.5 eV too high. So a change in the barrier for electrons between insulators was no better than predicting none.", "caveats": ["By our own rule, a cell is partly crystallised if its cations' strongest Bragg peak is over half a perfect crystal's. Glassy ones have 0.15 to 0.4 of it, and some lie between.", "The hybrid's gaps of these glasses can miss those of real films by about 2 eV either way. Silica's is 9.9 eV against a measured 8.9 (Afanas'ev and Stesmans, 2000), and MgO's barriers on GaN are 2.3 eV for holes and 0.1 for electrons, against a measured 1.2 and 2.8 (Supardan and colleagues, 2019)."], "against_photoemission": "This very pair wasn't compared. In the check's HfO₂ on GaN, the barrier for holes is 0.31 eV above the median of 2 series of measurements (whose values span 1.3 eV). This design may miss by another amount.", "quench_ps": 13.8, "partly_crystallised": false, "strongest_bragg_peak_of_the_cations": 0.199, "barriers_ev": {"electrons": 1.659, "holes": 1.432}, "r2scan_gap_at_one_k_point_ev": 1.909, "largest_force_left_ev_angstrom": 0.151, "structure_from_learned_potential": {"lattice_angstrom": [[9.567, 5.524, 0.0], [-9.567, 5.524, 0.0], [0.0, 0.0, 46.699]], "sites_fractional": [["Ga", 0.9935, 0.501, 0.6004], ["Ga", 0.1687, 0.8395, 0.5983], ["Ga", 0.9932, 0.9966, 0.603], ["Ga", 0.1656, 0.3362, 0.6009], ["Ga", 0.3339, 0.6663, 0.5977], ["Ga", 0.3334, 0.1681, 0.5993], ["Ga", 0.5025, 0.5034, 0.6005], ["Ga", 0.668, 0.8359, 0.6023], ["Ga", 0.5021, 0.0018, 0.6004], ["Ga", 0.6667, 0.3309, 0.602], ["Ga", 0.8301, 0.6653, 0.6006], ["Ga", 0.8378, 0.1719, 0.602], ["N", 0.1646, 0.6667, 0.5867], ["N", 0.337, 0.0068, 0.586], ["N", 0.1645, 0.1652, 0.5891], ["N", 0.3335, 0.4988, 0.586], ["N", 0.5006, 0.8344, 0.5872], ["N", 0.4999, 0.3334, 0.5879], ["N", 0.6664, 0.6694, 0.5868], ["N", 0.8331, 0.0034, 0.5873], ["N", 0.6705, 0.1681, 0.587], ["N", 0.8278, 0.4976, 0.5867], ["N", 0.9977, 0.8335, 0.5872], ["N", 0.0032, 0.3402, 0.5867], ["Ga", 0.1658, 0.6658, 0.5449], ["Ga", 0.3346, 0.0012, 0.5445], ["Ga", 0.1657, 0.166, 0.5458], ["Ga", 0.3333, 0.4993, 0.5448], ["Ga", 0.5013, 0.8341, 0.5453], ["Ga", 0.5008, 0.3338, 0.5455], ["Ga", 0.6667, 0.6676, 0.5454], ["Ga", 0.8332, 0.0007, 0.5459], ["Ga", 0.6681, 0.1673, 0.5456], ["Ga", 0.8323, 0.4994, 0.5452], ["Ga", 0.9991, 0.8335, 0.5454], ["Ga", 0.0001, 0.3342, 0.5453], ["N", 0.0, 0.5, 0.5315], ["N", 0.1667, 0.8333, 0.5315], ["N", 0.0, 0.0, 0.5315], ["N", 0.1667, 0.3333, 0.5315], ["N", 0.3333, 0.6667, 0.5315], ["N", 0.3333, 0.1667, 0.5315], ["N", 0.5, 0.5, 0.5315], ["N", 0.6667, 0.8333, 0.5315], ["N", 0.5, 0.0, 0.5315], ["N", 0.6667, 0.3333, 0.5315], ["N", 0.8333, 0.6667, 0.5315], ["N", 0.8333, 0.1667, 0.5315], ["Ga", 0.0, 0.5, 0.4896], ["Ga", 0.1667, 0.8333, 0.4896], ["Ga", 0.0, 0.0, 0.4896], ["Ga", 0.1667, 0.3333, 0.4896], ["Ga", 0.3333, 0.6667, 0.4896], ["Ga", 0.3333, 0.1667, 0.4896], ["Ga", 0.5, 0.5, 0.4896], ["Ga", 0.6667, 0.8333, 0.4896], ["Ga", 0.5, 0.0, 0.4896], ["Ga", 0.6667, 0.3333, 0.4896], ["Ga", 0.8333, 0.6667, 0.4896], ["Ga", 0.8333, 0.1667, 0.4896], ["N", 0.1667, 0.6667, 0.4759], ["N", 0.3333, 1.0, 0.4759], ["N", 0.1667, 0.1667, 0.4759], ["N", 0.3333, 0.5, 0.4759], ["N", 0.5, 0.8333, 0.4759], ["N", 0.5, 0.3333, 0.4759], ["N", 0.6667, 0.6667, 0.4759], ["N", 0.8333, 1.0, 0.4759], ["N", 0.6667, 0.1667, 0.4759], ["N", 0.8333, 0.5, 0.4759], ["N", 0.0, 0.8333, 0.4759], ["N", 1.0, 0.3333, 0.4759], ["Ga", 0.1667, 0.6667, 0.434], ["Ga", 0.3333, 1.0, 0.434], ["Ga", 0.1667, 0.1667, 0.434], ["Ga", 0.3333, 0.5, 0.434], ["Ga", 0.5, 0.8333, 0.434], ["Ga", 0.5, 0.3333, 0.434], ["Ga", 0.6667, 0.6667, 0.434], ["Ga", 0.8333, 1.0, 0.434], ["Ga", 0.6667, 0.1667, 0.434], ["Ga", 0.8333, 0.5, 0.434], ["Ga", 0.0, 0.8333, 0.434], ["Ga", 1.0, 0.3333, 0.434], ["N", 0.0, 0.5, 0.4203], ["N", 0.1667, 0.8333, 0.4203], ["N", 0.0, 0.0, 0.4203], ["N", 0.1667, 0.3333, 0.4203], ["N", 0.3333, 0.6667, 0.4203], ["N", 0.3333, 0.1667, 0.4203], ["N", 0.5, 0.5, 0.4203], ["N", 0.6667, 0.8333, 0.4203], ["N", 0.5, 0.0, 0.4203], ["N", 0.6667, 0.3333, 0.4203], ["N", 0.8333, 0.6667, 0.4203], ["N", 0.8333, 0.1667, 0.4203], ["Ga", 0.0, 0.5, 0.3784], ["Ga", 0.1667, 0.8333, 0.3784], ["Ga", 0.0, 0.0, 0.3784], ["Ga", 0.1667, 0.3333, 0.3784], ["Ga", 0.3333, 0.6667, 0.3784], ["Ga", 0.3333, 0.1667, 0.3784], ["Ga", 0.5, 0.5, 0.3784], ["Ga", 0.6667, 0.8333, 0.3784], ["Ga", 0.5, 0.0, 0.3784], ["Ga", 0.6667, 0.3333, 0.3784], ["Ga", 0.8333, 0.6667, 0.3784], ["Ga", 0.8333, 0.1667, 0.3784], ["N", 0.1667, 0.6667, 0.3646], ["N", 0.3333, 1.0, 0.3646], ["N", 0.1667, 0.1667, 0.3646], ["N", 0.3333, 0.5, 0.3646], ["N", 0.5, 0.8333, 0.3646], ["N", 0.5, 0.3333, 0.3646], ["N", 0.6667, 0.6667, 0.3646], ["N", 0.8333, 1.0, 0.3646], ["N", 0.6667, 0.1667, 0.3646], ["N", 0.8333, 0.5, 0.3646], ["N", 0.0, 0.8333, 0.3646], ["N", 1.0, 0.3333, 0.3646], ["H", 0.3333, 1.0, 0.3428], ["H", 0.1667, 0.1667, 0.3428], ["H", 0.3333, 0.5, 0.3428], ["H", 0.5, 0.8333, 0.3428], ["H", 0.6667, 0.6667, 0.3428], ["H", 0.6667, 0.1667, 0.3428], ["H", 0.8333, 0.5, 0.3428], ["H", 0.0, 0.8333, 0.3428], ["H", 1.0, 0.3333, 0.3428], ["Ga", 0.9977, 0.4975, 0.9999], ["Ga", 0.175, 0.8426, 0.0009], ["Ga", 0.9947, 0.9869, 0.9991], ["Ga", 0.1585, 0.3257, 0.0017], ["Ga", 0.333, 0.6539, 0.001], ["Ga", 0.3303, 0.1572, 0.001], ["Ga", 0.4922, 0.4823, 0.0023], ["Ga", 0.6618, 0.8245, 0.0004], ["Ga", 0.5023, 0.9967, 0.0017], ["Ga", 0.6636, 0.325, 0.0006], ["Ga", 0.8234, 0.6562, 0.9994], ["Ga", 0.8317, 0.1651, 0.999], ["N", 0.1695, 0.6679, 0.0118], ["N", 0.341, 0.9996, 0.0162], ["N", 0.1608, 0.1569, 0.0122], ["N", 0.3262, 0.4884, 0.0157], ["N", 0.4966, 0.8249, 0.0136], ["N", 0.4973, 0.3202, 0.0158], ["N", 0.657, 0.6567, 0.0143], ["N", 0.8316, 0.9948, 0.0121], ["N", 0.6683, 0.1606, 0.0149], ["N", 0.8304, 0.4954, 0.0133], ["N", 0.9957, 0.8227, 0.0133], ["N", 0.9958, 0.3301, 0.0144], ["Ga", 0.1671, 0.667, 0.055], ["Ga", 0.3348, 0.0005, 0.0569], ["Ga", 0.1661, 0.1654, 0.0553], ["Ga", 0.3327, 0.4988, 0.0566], ["Ga", 0.4997, 0.8323, 0.0557], ["Ga", 0.5, 0.3315, 0.0565], ["Ga", 0.6655, 0.6655, 0.0558], ["Ga", 0.8333, 0.0001, 0.0549], ["Ga", 0.6673, 0.1664, 0.0559], ["Ga", 0.8328, 0.4996, 0.0553], ["Ga", 0.999, 0.8316, 0.0553], ["Ga", 0.9989, 0.3329, 0.0558], ["N", 0.0, 0.5, 0.0693], ["N", 0.1667, 0.8333, 0.0693], ["N", 0.0, 0.0, 0.0693], ["N", 0.1667, 0.3333, 0.0693], ["N", 0.3333, 0.6667, 0.0693], ["N", 0.3333, 0.1667, 0.0693], ["N", 0.5, 0.5, 0.0693], ["N", 0.6667, 0.8333, 0.0693], ["N", 0.5, 0.0, 0.0693], ["N", 0.6667, 0.3333, 0.0693], ["N", 0.8333, 0.6667, 0.0693], ["N", 0.8333, 0.1667, 0.0693], ["Ga", 0.0, 0.5, 0.1112], ["Ga", 0.1667, 0.8333, 0.1112], ["Ga", 0.0, 0.0, 0.1112], ["Ga", 0.1667, 0.3333, 0.1112], ["Ga", 0.3333, 0.6667, 0.1112], ["Ga", 0.3333, 0.1667, 0.1112], ["Ga", 0.5, 0.5, 0.1112], ["Ga", 0.6667, 0.8333, 0.1112], ["Ga", 0.5, 0.0, 0.1112], ["Ga", 0.6667, 0.3333, 0.1112], ["Ga", 0.8333, 0.6667, 0.1112], ["Ga", 0.8333, 0.1667, 0.1112], ["N", 0.1667, 0.6667, 0.1249], ["N", 0.3333, 1.0, 0.1249], ["N", 0.1667, 0.1667, 0.1249], ["N", 0.3333, 0.5, 0.1249], ["N", 0.5, 0.8333, 0.1249], ["N", 0.5, 0.3333, 0.1249], ["N", 0.6667, 0.6667, 0.1249], ["N", 0.8333, 1.0, 0.1249], ["N", 0.6667, 0.1667, 0.1249], ["N", 0.8333, 0.5, 0.1249], ["N", 0.0, 0.8333, 0.1249], ["N", 1.0, 0.3333, 0.1249], ["Ga", 0.1667, 0.6667, 0.1668], ["Ga", 0.3333, 1.0, 0.1668], ["Ga", 0.1667, 0.1667, 0.1668], ["Ga", 0.3333, 0.5, 0.1668], ["Ga", 0.5, 0.8333, 0.1668], ["Ga", 0.5, 0.3333, 0.1668], ["Ga", 0.6667, 0.6667, 0.1668], ["Ga", 0.8333, 1.0, 0.1668], ["Ga", 0.6667, 0.1667, 0.1668], ["Ga", 0.8333, 0.5, 0.1668], ["Ga", 0.0, 0.8333, 0.1668], ["Ga", 1.0, 0.3333, 0.1668], ["N", 0.0, 0.5, 0.1806], ["N", 0.1667, 0.8333, 0.1806], ["N", 0.0, 0.0, 0.1806], ["N", 0.1667, 0.3333, 0.1806], ["N", 0.3333, 0.6667, 0.1806], ["N", 0.3333, 0.1667, 0.1806], ["N", 0.5, 0.5, 0.1806], ["N", 0.6667, 0.8333, 0.1806], ["N", 0.5, 0.0, 0.1806], ["N", 0.6667, 0.3333, 0.1806], ["N", 0.8333, 0.6667, 0.1806], ["N", 0.8333, 0.1667, 0.1806], ["Ga", 0.0, 0.5, 0.2225], ["Ga", 0.1667, 0.8333, 0.2225], ["Ga", 0.0, 0.0, 0.2225], ["Ga", 0.1667, 0.3333, 0.2225], ["Ga", 0.3333, 0.6667, 0.2225], ["Ga", 0.3333, 0.1667, 0.2225], ["Ga", 0.5, 0.5, 0.2225], ["Ga", 0.6667, 0.8333, 0.2225], ["Ga", 0.5, 0.0, 0.2225], ["Ga", 0.6667, 0.3333, 0.2225], ["Ga", 0.8333, 0.6667, 0.2225], ["Ga", 0.8333, 0.1667, 0.2225], ["N", 0.1667, 0.6667, 0.2362], ["N", 0.3333, 1.0, 0.2362], ["N", 0.1667, 0.1667, 0.2362], ["N", 0.3333, 0.5, 0.2362], ["N", 0.5, 0.8333, 0.2362], ["N", 0.5, 0.3333, 0.2362], ["N", 0.6667, 0.6667, 0.2362], ["N", 0.8333, 1.0, 0.2362], ["N", 0.6667, 0.1667, 0.2362], ["N", 0.8333, 0.5, 0.2362], ["N", 0.0, 0.8333, 0.2362], ["N", 1.0, 0.3333, 0.2362], ["H", 0.3333, 1.0, 0.258], ["H", 0.1667, 0.1667, 0.258], ["H", 0.3333, 0.5, 0.258], ["H", 0.5, 0.8333, 0.258], ["H", 0.6667, 0.6667, 0.258], ["H", 0.6667, 0.1667, 0.258], ["H", 0.8333, 0.5, 0.258], ["H", 0.0, 0.8333, 0.258], ["H", 1.0, 0.3333, 0.258], ["O", 0.291, 0.5373, 0.7392], ["Ge", 0.2811, 0.1707, 0.6875], ["O", 0.3769, 0.5503, 0.6894], ["Ge", 0.3577, 0.7741, 0.8701], ["O", 0.5918, 0.9276, 0.7985], ["O", 0.232, 0.0036, 0.7016], ["O", 0.922, 0.7078, 0.7346], ["O", 0.9661, 0.3953, 0.7671], ["O", 0.3065, 0.867, 0.8222], ["O", 0.2172, 0.9788, 0.9704], ["O", 0.1132, 0.4713, 0.6803], ["O", 0.7268, 0.476, 0.8837], ["O", 0.1321, 0.9438, 0.755], ["O", 0.5358, 0.179, 0.9047], ["Hf", 0.8846, 0.6804, 0.7936], ["O", 0.1506, 0.3426, 0.9614], ["O", 0.1525, 0.0136, 0.9102], ["Hf", 0.1784, 0.6955, 0.6565], ["O", 0.6742, 0.8423, 0.6411], ["Ge", 0.5328, 0.1615, 0.657], ["O", 0.6601, 0.1785, 0.8509], ["O", 0.4116, 0.7081, 0.8996], ["O", 0.1495, 0.0911, 0.855], ["O", 0.0245, 0.7357, 0.9351], ["O", 0.2324, 0.8146, 0.8798], ["Hf", 0.7802, 0.6622, 0.8701], ["Hf", 0.2472, 0.9031, 0.7837], ["O", 0.8324, 0.8346, 0.7895], ["O", 0.784, 0.4901, 0.6936], ["Hf", 0.5856, 0.3103, 0.7787], ["O", 0.985, 0.5464, 0.64], ["O", 0.5601, 0.1241, 0.6921], ["Ge", 0.8167, 0.7829, 0.7238], ["O", 0.7699, 0.6468, 0.9617], ["O", 0.5161, 0.9118, 0.8569], ["O", 0.893, 0.1132, 0.785], ["Hf", 0.9925, 0.2459, 0.6739], ["O", 0.0231, 0.181, 0.9088], ["O", 0.43, 0.3484, 0.8693], ["Ge", 0.1763, 0.463, 0.8281], ["O", 0.0879, 0.5054, 0.9105], ["O", 0.1861, 0.3517, 0.6406], ["O", 0.8338, 0.1903, 0.9599], ["O", 0.2781, 0.6017, 0.8541], ["O", 0.2075, 0.8537, 0.636], ["O", 0.3731, 0.1732, 0.6547], ["Hf", 0.3208, 0.2382, 0.8312], ["Ge", 0.3407, 0.5019, 0.6527], ["Ge", 0.8877, 0.27, 0.7944], ["O", 0.0693, 0.5757, 0.7271], ["O", 0.7985, 0.6453, 0.6392], ["Ge", 0.8232, 0.918, 0.6624], ["O", 0.1402, 0.1993, 0.6873], ["O", 0.2649, 0.7942, 0.7518], ["O", 0.4345, 0.0856, 0.7852], ["O", 0.3346, 0.4396, 0.9138], ["O", 0.8366, 0.015, 0.8642], ["O", 0.8091, 0.6162, 0.8303], ["Hf", 0.854, 0.4627, 0.7308], ["O", 0.674, 0.276, 0.7402], ["Hf", 0.524, 0.038, 0.8204], ["O", 0.4822, 0.3994, 0.7626], ["Hf", 0.5768, 0.2915, 0.8704], ["Hf", 0.984, 0.3097, 0.9292], ["O", 0.5066, 0.0142, 0.6389], ["Hf", 0.1545, 0.5846, 0.767], ["O", 0.8667, 0.2885, 0.7071], ["O", 0.3885, 0.6195, 0.9632], ["O", 0.9938, 0.3503, 0.8257], ["O", 0.8201, 0.7908, 0.6868], ["O", 0.9824, 0.8291, 0.8673], ["O", 0.8042, 0.2361, 0.9062], ["Hf", 0.9984, 0.02, 0.8849], ["Ge", 0.3262, 0.4446, 0.9497], ["O", 0.5935, 0.6437, 0.8673], ["Hf", 0.4708, 0.8094, 0.9383], ["Ge", 0.1045, 0.6309, 0.9351], ["Hf", 0.3991, 0.5135, 0.8756], ["O", 0.0832, 0.8975, 0.8093], ["O", 0.032, 0.716, 0.6814], ["Ge", 0.6937, 0.1571, 0.716], ["O", 0.2713, 0.7614, 0.9461], ["O", 0.0067, 0.4957, 0.9608], ["Ge", 0.7936, 0.7951, 0.9443], ["O", 0.7744, 0.4991, 0.7706], ["O", 0.2554, 0.3774, 0.8436], ["O", 0.9776, 0.988, 0.6418], ["O", 0.252, 0.5369, 0.7963], ["O", 0.8203, 0.8173, 0.9079], ["O", 0.1948, 0.1763, 0.7965], ["O", 0.6391, 0.6797, 0.7351], ["Hf", 0.6427, 0.1623, 0.9371], ["O", 0.3808, 0.0975, 0.8471], ["O", 0.7126, 0.2225, 0.7974], ["Hf", 0.7042, 0.0642, 0.8783], ["Hf", 0.0298, 0.0119, 0.7799], ["O", 0.6386, 0.2958, 0.963], ["Ge", 0.8729, 0.5882, 0.6637], ["Hf", 0.1404, 0.8168, 0.7186], ["O", 0.2761, 0.7474, 0.6958], ["Hf", 0.4552, 0.4883, 0.7294], ["O", 0.6658, 0.0175, 0.7378], ["O", 0.8378, 0.0512, 0.685], ["O", 0.8917, 0.2208, 0.6387], ["Hf", 0.1807, 0.9188, 0.851], ["O", 0.6609, 0.3173, 0.6413], ["O", 0.5297, 0.3235, 0.8189], ["Ge", 0.108, 0.9182, 0.9403], ["O", 0.0657, 0.6732, 0.7895], ["O", 0.3177, 0.6414, 0.6381], ["O", 0.8872, 0.9469, 0.7414], ["O", 0.6106, 0.9695, 0.9145], ["Ge", 0.235, 0.5737, 0.7061], ["O", 0.9625, 0.935, 0.9585], ["O", 0.5142, 0.987, 0.9624], ["O", 0.6606, 0.8252, 0.9592], ["Hf", 0.7204, 0.9368, 0.7691], ["O", 0.407, 0.3201, 0.7069], ["O", 0.4844, 0.5015, 0.6394], ["O", 0.4185, 0.3829, 0.9684]]}, "structure_after_r2scan": {"lattice_angstrom": [[9.567, 5.524, 0.0], [-9.567, 5.524, 0.0], [0.0, 0.0, 46.699]], "sites_fractional": [["Ga", 0.9942, 0.5034, 0.6003], ["Ga", 0.1703, 0.8429, 0.5977], ["Ga", 0.9954, 0.0001, 0.6024], ["Ga", 0.1665, 0.3376, 0.6005], ["Ga", 0.3348, 0.6687, 0.5971], ["Ga", 0.3355, 0.1701, 0.6031], ["Ga", 0.503, 0.5047, 0.6003], ["Ga", 0.6693, 0.8385, 0.602], ["Ga", 0.5026, 0.0041, 0.6001], ["Ga", 0.6674, 0.3336, 0.6012], ["Ga", 0.831, 0.6679, 0.6], ["Ga", 0.8388, 0.1746, 0.6016], ["N", 0.1655, 0.6691, 0.5865], ["N", 0.3387, 0.0107, 0.5861], ["N", 0.1675, 0.1678, 0.5894], ["N", 0.3343, 0.5009, 0.5858], ["N", 0.5018, 0.8369, 0.587], ["N", 0.4996, 0.3347, 0.5881], ["N", 0.6667, 0.6714, 0.5866], ["N", 0.8346, 0.0061, 0.5871], ["N", 0.6714, 0.1704, 0.5868], ["N", 0.8291, 0.5002, 0.5864], ["N", 0.9986, 0.8361, 0.5871], ["N", 0.0046, 0.3427, 0.5865], ["Ga", 0.1657, 0.6661, 0.5448], ["Ga", 0.335, 0.0025, 0.5448], ["Ga", 0.1669, 0.1663, 0.5463], ["Ga", 0.3334, 0.4994, 0.5447], ["Ga", 0.5016, 0.8347, 0.5452], ["Ga", 0.4997, 0.333, 0.5458], ["Ga", 0.6666, 0.6677, 0.5453], ["Ga", 0.8334, 0.001, 0.5458], ["Ga", 0.6681, 0.1675, 0.5455], ["Ga", 0.8324, 0.4996, 0.5451], ["Ga", 0.999, 0.8338, 0.5453], ["Ga", 0.0004, 0.3346, 0.5452], ["N", 0.0, 0.5, 0.5315], ["N", 0.1667, 0.8333, 0.5315], ["N", 0.0, 0.0, 0.5315], ["N", 0.1667, 0.3333, 0.5315], ["N", 0.3333, 0.6667, 0.5315], ["N", 0.3333, 0.1667, 0.5315], ["N", 0.5, 0.5, 0.5315], ["N", 0.6667, 0.8333, 0.5315], ["N", 0.5, 0.0, 0.5315], ["N", 0.6667, 0.3333, 0.5315], ["N", 0.8333, 0.6667, 0.5315], ["N", 0.8333, 0.1667, 0.5315], ["Ga", 0.0, 0.5, 0.4896], ["Ga", 0.1667, 0.8333, 0.4896], ["Ga", 0.0, 0.0, 0.4896], ["Ga", 0.1667, 0.3333, 0.4896], ["Ga", 0.3333, 0.6667, 0.4896], ["Ga", 0.3333, 0.1667, 0.4896], ["Ga", 0.5, 0.5, 0.4896], ["Ga", 0.6667, 0.8333, 0.4896], ["Ga", 0.5, 0.0, 0.4896], ["Ga", 0.6667, 0.3333, 0.4896], ["Ga", 0.8333, 0.6667, 0.4896], ["Ga", 0.8333, 0.1667, 0.4896], ["N", 0.1667, 0.6667, 0.4759], ["N", 0.3333, 1.0, 0.4759], ["N", 0.1667, 0.1667, 0.4759], ["N", 0.3333, 0.5, 0.4759], ["N", 0.5, 0.8333, 0.4759], ["N", 0.5, 0.3333, 0.4759], ["N", 0.6667, 0.6667, 0.4759], ["N", 0.8333, 1.0, 0.4759], ["N", 0.6667, 0.1667, 0.4759], ["N", 0.8333, 0.5, 0.4759], ["N", 0.0, 0.8333, 0.4759], ["N", 1.0, 0.3333, 0.4759], ["Ga", 0.1667, 0.6667, 0.434], ["Ga", 0.3333, 1.0, 0.434], ["Ga", 0.1667, 0.1667, 0.434], ["Ga", 0.3333, 0.5, 0.434], ["Ga", 0.5, 0.8333, 0.434], ["Ga", 0.5, 0.3333, 0.434], ["Ga", 0.6667, 0.6667, 0.434], ["Ga", 0.8333, 1.0, 0.434], ["Ga", 0.6667, 0.1667, 0.434], ["Ga", 0.8333, 0.5, 0.434], ["Ga", 0.0, 0.8333, 0.434], ["Ga", 1.0, 0.3333, 0.434], ["N", 0.0, 0.5, 0.4203], ["N", 0.1667, 0.8333, 0.4203], ["N", 0.0, 0.0, 0.4203], ["N", 0.1667, 0.3333, 0.4203], ["N", 0.3333, 0.6667, 0.4203], ["N", 0.3333, 0.1667, 0.4203], ["N", 0.5, 0.5, 0.4203], ["N", 0.6667, 0.8333, 0.4203], ["N", 0.5, 0.0, 0.4203], ["N", 0.6667, 0.3333, 0.4203], ["N", 0.8333, 0.6667, 0.4203], ["N", 0.8333, 0.1667, 0.4203], ["Ga", 0.0, 0.5, 0.3784], ["Ga", 0.1667, 0.8333, 0.3784], ["Ga", 0.0, 0.0, 0.3784], ["Ga", 0.1667, 0.3333, 0.3784], ["Ga", 0.3333, 0.6667, 0.3784], ["Ga", 0.3333, 0.1667, 0.3784], ["Ga", 0.5, 0.5, 0.3784], ["Ga", 0.6667, 0.8333, 0.3784], ["Ga", 0.5, 0.0, 0.3784], ["Ga", 0.6667, 0.3333, 0.3784], ["Ga", 0.8333, 0.6667, 0.3784], ["Ga", 0.8333, 0.1667, 0.3784], ["N", 0.1667, 0.6667, 0.3646], ["N", 0.3333, 1.0, 0.3646], ["N", 0.1667, 0.1667, 0.3646], ["N", 0.3333, 0.5, 0.3646], ["N", 0.5, 0.8333, 0.3646], ["N", 0.5, 0.3333, 0.3646], ["N", 0.6667, 0.6667, 0.3646], ["N", 0.8333, 1.0, 0.3646], ["N", 0.6667, 0.1667, 0.3646], ["N", 0.8333, 0.5, 0.3646], ["N", 0.0, 0.8333, 0.3646], ["N", 1.0, 0.3333, 0.3646], ["H", 0.3333, 1.0, 0.3428], ["H", 0.1667, 0.1667, 0.3428], ["H", 0.3333, 0.5, 0.3428], ["H", 0.5, 0.8333, 0.3428], ["H", 0.6667, 0.6667, 0.3428], ["H", 0.6667, 0.1667, 0.3428], ["H", 0.8333, 0.5, 0.3428], ["H", 0.0, 0.8333, 0.3428], ["H", 1.0, 0.3333, 0.3428], ["Ga", 0.9994, 0.5011, 0.9997], ["Ga", 0.1771, 0.8461, 0.0008], ["Ga", 0.9967, 0.9912, 0.9992], ["Ga", 0.161, 0.3304, 0.0011], ["Ga", 0.335, 0.6584, 0.0005], ["Ga", 0.3305, 0.1584, 0.0004], ["Ga", 0.4937, 0.4854, 0.0019], ["Ga", 0.6634, 0.8273, 0.0001], ["Ga", 0.5045, 0.0005, 0.0017], ["Ga", 0.6648, 0.3288, 0.0006], ["Ga", 0.8257, 0.6597, 0.9991], ["Ga", 0.8337, 0.1691, 0.9985], ["N", 0.1713, 0.6712, 0.0119], ["N", 0.3424, 0.0019, 0.0162], ["N", 0.1626, 0.1612, 0.0121], ["N", 0.3284, 0.4925, 0.0154], ["N", 0.499, 0.8285, 0.0135], ["N", 0.4971, 0.3223, 0.0155], ["N", 0.6591, 0.6596, 0.014], ["N", 0.8328, 0.9979, 0.012], ["N", 0.6704, 0.1646, 0.0148], ["N", 0.8322, 0.4988, 0.0133], ["N", 0.9981, 0.8266, 0.0131], ["N", 0.9981, 0.3338, 0.0141], ["Ga", 0.1674, 0.6674, 0.0549], ["Ga", 0.335, 0.0008, 0.0569], ["Ga", 0.1663, 0.1661, 0.0552], ["Ga", 0.3327, 0.4991, 0.0563], ["Ga", 0.4999, 0.8327, 0.0556], ["Ga", 0.4999, 0.3315, 0.0563], ["Ga", 0.6657, 0.6658, 0.0556], ["Ga", 0.8333, 0.0006, 0.0548], ["Ga", 0.6676, 0.1668, 0.0558], ["Ga", 0.833, 0.5, 0.0552], ["Ga", 0.9992, 0.8319, 0.0553], ["Ga", 0.9992, 0.3332, 0.0555], ["N", 0.0, 0.5, 0.0693], ["N", 0.1667, 0.8333, 0.0693], ["N", 0.0, 0.0, 0.0693], ["N", 0.1667, 0.3333, 0.0693], ["N", 0.3333, 0.6667, 0.0693], ["N", 0.3333, 0.1667, 0.0693], ["N", 0.5, 0.5, 0.0693], ["N", 0.6667, 0.8333, 0.0693], ["N", 0.5, 0.0, 0.0693], ["N", 0.6667, 0.3333, 0.0693], ["N", 0.8333, 0.6667, 0.0693], ["N", 0.8333, 0.1667, 0.0693], ["Ga", 0.0, 0.5, 0.1112], ["Ga", 0.1667, 0.8333, 0.1112], ["Ga", 0.0, 0.0, 0.1112], ["Ga", 0.1667, 0.3333, 0.1112], ["Ga", 0.3333, 0.6667, 0.1112], ["Ga", 0.3333, 0.1667, 0.1112], ["Ga", 0.5, 0.5, 0.1112], ["Ga", 0.6667, 0.8333, 0.1112], ["Ga", 0.5, 0.0, 0.1112], ["Ga", 0.6667, 0.3333, 0.1112], ["Ga", 0.8333, 0.6667, 0.1112], ["Ga", 0.8333, 0.1667, 0.1112], ["N", 0.1667, 0.6667, 0.1249], ["N", 0.3333, 1.0, 0.1249], ["N", 0.1667, 0.1667, 0.1249], ["N", 0.3333, 0.5, 0.1249], ["N", 0.5, 0.8333, 0.1249], ["N", 0.5, 0.3333, 0.1249], ["N", 0.6667, 0.6667, 0.1249], ["N", 0.8333, 1.0, 0.1249], ["N", 0.6667, 0.1667, 0.1249], ["N", 0.8333, 0.5, 0.1249], ["N", 0.0, 0.8333, 0.1249], ["N", 1.0, 0.3333, 0.1249], ["Ga", 0.1667, 0.6667, 0.1668], ["Ga", 0.3333, 1.0, 0.1668], ["Ga", 0.1667, 0.1667, 0.1668], ["Ga", 0.3333, 0.5, 0.1668], ["Ga", 0.5, 0.8333, 0.1668], ["Ga", 0.5, 0.3333, 0.1668], ["Ga", 0.6667, 0.6667, 0.1668], ["Ga", 0.8333, 1.0, 0.1668], ["Ga", 0.6667, 0.1667, 0.1668], ["Ga", 0.8333, 0.5, 0.1668], ["Ga", 0.0, 0.8333, 0.1668], ["Ga", 1.0, 0.3333, 0.1668], ["N", 0.0, 0.5, 0.1806], ["N", 0.1667, 0.8333, 0.1806], ["N", 0.0, 0.0, 0.1806], ["N", 0.1667, 0.3333, 0.1806], ["N", 0.3333, 0.6667, 0.1806], ["N", 0.3333, 0.1667, 0.1806], ["N", 0.5, 0.5, 0.1806], ["N", 0.6667, 0.8333, 0.1806], ["N", 0.5, 0.0, 0.1806], ["N", 0.6667, 0.3333, 0.1806], ["N", 0.8333, 0.6667, 0.1806], ["N", 0.8333, 0.1667, 0.1806], ["Ga", 0.0, 0.5, 0.2225], ["Ga", 0.1667, 0.8333, 0.2225], ["Ga", 0.0, 0.0, 0.2225], ["Ga", 0.1667, 0.3333, 0.2225], ["Ga", 0.3333, 0.6667, 0.2225], ["Ga", 0.3333, 0.1667, 0.2225], ["Ga", 0.5, 0.5, 0.2225], ["Ga", 0.6667, 0.8333, 0.2225], ["Ga", 0.5, 0.0, 0.2225], ["Ga", 0.6667, 0.3333, 0.2225], ["Ga", 0.8333, 0.6667, 0.2225], ["Ga", 0.8333, 0.1667, 0.2225], ["N", 0.1667, 0.6667, 0.2362], ["N", 0.3333, 1.0, 0.2362], ["N", 0.1667, 0.1667, 0.2362], ["N", 0.3333, 0.5, 0.2362], ["N", 0.5, 0.8333, 0.2362], ["N", 0.5, 0.3333, 0.2362], ["N", 0.6667, 0.6667, 0.2362], ["N", 0.8333, 1.0, 0.2362], ["N", 0.6667, 0.1667, 0.2362], ["N", 0.8333, 0.5, 0.2362], ["N", 0.0, 0.8333, 0.2362], ["N", 1.0, 0.3333, 0.2362], ["H", 0.3333, 1.0, 0.258], ["H", 0.1667, 0.1667, 0.258], ["H", 0.3333, 0.5, 0.258], ["H", 0.5, 0.8333, 0.258], ["H", 0.6667, 0.6667, 0.258], ["H", 0.6667, 0.1667, 0.258], ["H", 0.8333, 0.5, 0.258], ["H", 0.0, 0.8333, 0.258], ["H", 1.0, 0.3333, 0.258], ["O", 0.2916, 0.5456, 0.7383], ["Ge", 0.2786, 0.1788, 0.6841], ["O", 0.3766, 0.5603, 0.6885], ["Ge", 0.3625, 0.7898, 0.8701], ["O", 0.5975, 0.9447, 0.7982], ["O", 0.2367, 0.0142, 0.6982], ["O", 0.928, 0.723, 0.7339], ["O", 0.9713, 0.414, 0.7661], ["O", 0.3113, 0.8851, 0.8203], ["O", 0.221, 0.9889, 0.9705], ["O", 0.1146, 0.4794, 0.6797], ["O", 0.7344, 0.4919, 0.8815], ["O", 0.1408, 0.9646, 0.7528], ["O", 0.5445, 0.1936, 0.9043], ["Hf", 0.8904, 0.6997, 0.7919], ["O", 0.156, 0.3535, 0.9609], ["O", 0.1564, 0.0292, 0.9105], ["Hf", 0.1802, 0.7011, 0.6557], ["O", 0.6764, 0.8496, 0.6407], ["Ge", 0.5339, 0.1675, 0.6558], ["O", 0.6661, 0.194, 0.8504], ["O", 0.4147, 0.7236, 0.8995], ["O", 0.157, 0.1078, 0.8543], ["O", 0.0332, 0.7496, 0.9345], ["O", 0.2366, 0.8315, 0.8783], ["Hf", 0.787, 0.6788, 0.8687], ["Hf", 0.2546, 0.9224, 0.7817], ["O", 0.8405, 0.8559, 0.7884], ["O", 0.7878, 0.5014, 0.693], ["Hf", 0.5888, 0.3265, 0.7771], ["O", 0.9863, 0.5527, 0.6395], ["O", 0.5592, 0.1373, 0.6915], ["Ge", 0.8176, 0.792, 0.7225], ["O", 0.7781, 0.6554, 0.9612], ["O", 0.519, 0.9276, 0.8565], ["O", 0.9029, 0.1361, 0.7836], ["Hf", 0.9901, 0.2541, 0.6735], ["O", 0.0357, 0.201, 0.9077], ["O", 0.4365, 0.3651, 0.8683], ["Ge", 0.1851, 0.4843, 0.8272], ["O", 0.0957, 0.5193, 0.9104], ["O", 0.1854, 0.3577, 0.6403], ["O", 0.839, 0.1991, 0.9595], ["O", 0.2851, 0.6195, 0.8536], ["O", 0.2082, 0.8587, 0.6354], ["O", 0.3695, 0.1765, 0.6499], ["Hf", 0.3269, 0.2561, 0.8302], ["Ge", 0.3406, 0.5081, 0.6522], ["Ge", 0.8946, 0.2909, 0.7937], ["O", 0.074, 0.5894, 0.726], ["O", 0.8007, 0.6535, 0.6385], ["Ge", 0.8257, 0.9275, 0.6618], ["O", 0.1374, 0.2052, 0.6871], ["O", 0.2705, 0.81, 0.7504], ["O", 0.4423, 0.1025, 0.7837], ["O", 0.346, 0.4567, 0.9132], ["O", 0.8407, 0.0287, 0.8647], ["O", 0.8147, 0.6376, 0.8287], ["Hf", 0.8589, 0.4791, 0.7304], ["O", 0.6782, 0.2921, 0.7392], ["Hf", 0.5297, 0.056, 0.8195], ["O", 0.4762, 0.3995, 0.7592], ["Hf", 0.5814, 0.3055, 0.87], ["Hf", 0.9895, 0.3221, 0.9287], ["O", 0.5094, 0.0188, 0.6387], ["Hf", 0.1606, 0.6022, 0.766], ["O", 0.8683, 0.2992, 0.7062], ["O", 0.3934, 0.6289, 0.963], ["O", 0.0025, 0.3734, 0.8247], ["O", 0.8301, 0.8023, 0.6856], ["O", 0.9892, 0.8474, 0.8659], ["O", 0.8101, 0.248, 0.906], ["Hf", 0.0067, 0.0368, 0.8841], ["Ge", 0.3321, 0.4549, 0.9491], ["O", 0.5999, 0.6607, 0.8665], ["Hf", 0.4774, 0.8209, 0.9384], ["Ge", 0.111, 0.6428, 0.9355], ["Hf", 0.4064, 0.5298, 0.8748], ["O", 0.0894, 0.9163, 0.8073], ["O", 0.0356, 0.7261, 0.6805], ["Ge", 0.6945, 0.1715, 0.7153], ["O", 0.2768, 0.7716, 0.9473], ["O", 0.0098, 0.5063, 0.9606], ["Ge", 0.7995, 0.8029, 0.944], ["O", 0.7758, 0.5154, 0.7698], ["O", 0.2645, 0.3975, 0.8421], ["O", 0.9803, 0.9984, 0.6413], ["O", 0.2612, 0.56, 0.7956], ["O", 0.828, 0.8279, 0.9077], ["O", 0.2013, 0.1942, 0.7954], ["O", 0.64, 0.6745, 0.7316], ["Hf", 0.648, 0.1728, 0.937], ["O", 0.3868, 0.1141, 0.8458], ["O", 0.7189, 0.2394, 0.7967], ["Hf", 0.7071, 0.078, 0.878], ["Hf", 0.039, 0.0312, 0.7781], ["O", 0.6434, 0.3059, 0.9628], ["Ge", 0.8762, 0.5989, 0.6632], ["Hf", 0.1454, 0.8313, 0.7168], ["O", 0.2792, 0.7577, 0.6948], ["Hf", 0.4545, 0.4932, 0.7262], ["O", 0.6687, 0.0346, 0.7376], ["O", 0.8369, 0.0589, 0.6843], ["O", 0.8902, 0.2272, 0.6383], ["Hf", 0.1864, 0.9349, 0.8489], ["O", 0.6622, 0.3234, 0.6406], ["O", 0.5326, 0.3402, 0.8171], ["Ge", 0.1131, 0.9311, 0.9402], ["O", 0.0707, 0.6917, 0.7877], ["O", 0.3194, 0.6477, 0.6373], ["O", 0.8831, 0.9554, 0.7399], ["O", 0.6143, 0.9815, 0.9144], ["Ge", 0.2347, 0.5835, 0.7056], ["O", 0.9664, 0.9445, 0.9584], ["O", 0.5194, 0.9966, 0.9625], ["O", 0.665, 0.8317, 0.9587], ["Hf", 0.73, 0.9604, 0.769], ["O", 0.41, 0.3303, 0.7017], ["O", 0.4836, 0.5057, 0.6391], ["O", 0.4244, 0.3925, 0.9675]]}, "definitions": "The barrier for holes is the channel's valence edge less the insulator's, and that for electrons is the insulator's conduction edge less the channel's. By our own rule, the glass's valence edge passes over one filled level for every 20 anions, which in oxides usually puts it 0.2 to 0.7 eV under the highest, and with nitrogen can put it further. Its conduction edge passes over up to as many empty levels that are spread over fewer than ten atoms.", "run_times": ["r²SCAN and HSE06 on the channel's crystal (4 atoms): 11 s on 16 vCPUs (Intel Xeon).", "melt, quench and vibrations of the glass with PET-MAD, 6 runs (105 atoms): 2,201 to 2,334 s each on 4 vCPUs (AMD EPYC).", "r²SCAN relaxation of the glass in the DFT code, 6 runs (105 atoms): 218 to 777 s each on 16 vCPUs (AMD EPYC, Intel Xeon).", "levels of the glass in the DFT code, once with HSE06 and twice with dielectric-dependent PBE0, 6 runs (105 atoms): 454 to 1,635 s each on 16 vCPUs (AMD EPYC, Intel Xeon).", "melt and quench of the insulator on the channel with PET-MAD, 10 runs (288 atoms): 1,065 to 1,591 s each on 16 vCPUs (AMD EPYC).", "r²SCAN relaxation of the stack in the DFT code, 10 runs (378 atoms): 314 to 1,079 s each on 16 vCPUs (AMD EPYC, Intel Xeon)."]}